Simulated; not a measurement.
{"formula": "Ti2NbGa", "space_group": "Cmcm", "property": "electric field gradients and quadrupole couplings", "method": {"name": "r²SCAN", "program": "dft", "known_error": "In our tests on 74 crystals, 83 quadrupole couplings of various elements lay typically 10% from the measured ones, and within 25% four times in five, though small ones can be far off."}, "notes": ["The gradients are for atoms at rest. Vzz is the tensor's principal value of largest size. A coupling is the size of eQVzz/h, for the isotope's tabulated quadrupole moment Q (Stone, IAEA, INDC(NDS)-0833, 2021)."], "caution": "Some of these results are doubtful; see the notes after them.", "values": {"sites": {"Ti": {"Vzz_1e21_V_per_m2": 2.66, "asymmetry": 0.13, "isotope": "49Ti", "quadrupole_coupling_size_MHz": 15.9, "highest_NQR_line_MHz": 3.4}, "Nb": {"Vzz_1e21_V_per_m2": 2.69, "asymmetry": 0.97, "isotope": "93Nb", "quadrupole_coupling_size_MHz": 20.8, "highest_NQR_line_MHz": 3.18}, "Ga": {"Vzz_1e21_V_per_m2": 0.5, "asymmetry": 0.01, "Vzz_axis": "along c", "isotope": "69Ga", "quadrupole_coupling_size_MHz": 2.07, "highest_NQR_line_MHz": 1.04}}}, "structure": {"cell": {"a": 6.038, "b": 9.35, "c": 4.639}, "sites": [["Ti", "8g", 0.2348, 0.1003, 0.25], ["Nb", "4c", 0, 0.3648, 0.25], ["Ga", "4c", 0, 0.8378, 0.25]], "relaxed_in": "r²SCAN", "starting_structure": "a calculated one, made by putting other elements into a structure from the Materials Project or the Crystallography Open Database and relaxing it with the learned potential PET-OMat"}, "ground_state": {"method": "r²SCAN", "program": "dft", "energy_above_hull_meV_per_atom": 0, "magnetic_order": "none"}, "notes_on_the_results": {"notes": ["By Löwdin's projections, Ga's p orbital along the axis of Vzz holds 0.93 electrons, and the two across it 0.94 each on average. These counts move charge from anions to cations, so they compare only between sites with like neighbours, and to about 0.03 electron. In our tests an imbalance of under 0.2 electron followed the gradient poorly.", "At Ti and Nb, a coarser mesh of k-points may change the gradient by up to a quarter, or by 0.04 × 10²¹ V/m² where it is small.", "Where the asymmetry is near 1, Vzz's sign and axis say little."]}, "run_times": {"this_property": ["r²SCAN single point with electric field gradients, 2 runs (8 atoms): 10 s (1,584 k-points) and 16 s (2,970 k-points) on 16 vCPUs (AMD EPYC).", "r²SCAN single point (8 atoms, 672 k-points): 27 s on 4 vCPUs (AMD EPYC).", "Together these used 8.7 vCPU-minutes."]}}